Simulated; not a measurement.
{"reaction": "Ge(iBu)4 → GeH(iBu)3 + Me2C=CH2", "what": "β-Hydride elimination from iBu in tetraisobutylgermane, in the gas", "ligands": {"iBu": "isobutyl"}, "about": "Each species is calculated as one uncharged molecule in vacuum, in its lowest form found, whatever its form in a real solid, liquid or vapour. Molecules are chosen to fill series, and some have never been made.", "series": ["β-Hydride elimination from iBu in M(iBu)4, in the gas", "β-Hydride elimination from X in GeX4, in the gas", "β-Hydride elimination from iBu in Ge(iBu)Z3, in the gas"], "method": {"program": "The DFT code, in Gaussian basis sets, with all electrons and scalar relativity (X2C).", "structures": "Shapes, conformers and spins were searched with the learned potential OrbMol-v2. The lowest few of each spin were then relaxed in PBE0-D3(BJ), which also gave the harmonic vibrations. That used x2c-TZVPPall on C and H, and the energies' basis on other atoms.", "energies": "Single points on those structures, each with a search for lower electronic states, in x2c-TZVPPall (quadruple zeta from K on) with added diffuse functions, and with no counterpoise correction. Open shells are unrestricted, and so is a singlet where that lowers it. Each species has the spin that is lowest in ωB97M-V, which is the main method. ωB97M(2) is a double hybrid.", "thermal_terms": "An ideal gas at 1 bar, of rigid rotors with PBE0-D3(BJ)'s unscaled harmonic vibrations. The entropy of modes under about 100 cm⁻¹ is damped by Grimme's formula. Only one conformer counts, so entropies and free energies of floppy molecules are rough. All the methods share these terms, and the spin–orbit shift.", "charges_and_bond_orders": "Intrinsic charges and spin populations come from the DFT code's own form of intrinsic atomic orbitals, and bond orders are Wiberg–Mayer indices in similar orbitals.", "spin_orbit_coupling": "Only degenerate radicals' first-order lowering is counted, from their PBE0 orbitals, or for a free atom from the DFT code's built-in PBE atom."}, "check_against_measurements": "This kind of step is unchecked, as the check had no such case. On 16 measured enthalpies of reductive elimination (of H2, CH4, SiH4 or a halogen, mostly from groups 13 and 14), ωB97M-V is off by a mean of 11 kJ/mol (3.7%), and passes the marks that were set beforehand.", "check_of_the_search": "Of 139 random reactions that were searched again, with 2.5 times the effort and other random starts, 0 of 263 species and 2 of 32 saddles came out over 4 kJ/mol lower. The largest fall in a barrier was 41 kJ/mol (13%). The reaction enthalpies moved by a mean of 0.1 kJ/mol (0.04%). That leaves out 1 whose repeat hadn't ended.", "products_less_reactants": {"enthalpy_at_298_K_kJ_per_mol": {"ωB97M-V": 101.9, "PBE0-D3(BJ)": 106.7, "r²SCAN-D4": 96.5, "ωB97M(2)": 102.7}, "agreement": "The 4 values agree on its sign. They span 10 kJ/mol, or 10% of ωB97M-V's.", "its_parts_kJ_per_mol": {"ωB97M-V electronic energy": 118.0, "spin–orbit shift": 0.0, "PBE0-D3(BJ) zero-point energy": -17.5, "heating to 298 K": 1.3}, "PBE0-D3(BJ)_entropy_at_298_K_J_per_mol_K": 205, "ωB97M-V_Gibbs_energy_at_1_bar_kJ_per_mol": {"298 K": 41, "500 K": -2, "700 K": -46}, "D3(BJ)_dispersion's_part_of_PBE0's_value_kJ_per_mol": 27.1}, "barrier": {"path": "One step, in the reactant's spin, in which a hydrogen moves from the ligand's β carbon to the centre, through a four-membered ring. No other mechanism was searched, and one may be faster.", "search": "It's the lowest found in 48 tries with the learned potential OrbMol-v2, refined in PBE0-D3(BJ). It was followed downhill to both sides in PBE0-D3(BJ) too.", "check_against_measurements": "This reaction counts as unchecked, as the check had too few cases like it. A check on 9 measured activation energies (of β-hydride elimination from alkyls of B, Al and Ga, and of the decay of SiH4, Si2H6 and GeH4) missed its marks, as only 5 gave a saddle in PBE0. With ωB97M-V added for such saddles, 9 of the same cases give one, and ωB97M-V is off by a mean of 10 kJ/mol (6.3%), and most on Si2H6, whose saddle lies under its products. Its changes between like molecules are 83% off, and too few are clear for a verdict.", "from_the_separate_reactants_to_the_saddle_without_tunnelling": {"enthalpy_at_298_K_kJ_per_mol": {"ωB97M-V": 352.4, "PBE0-D3(BJ)": 340.6, "r²SCAN-D4": 330.8, "ωB97M(2)": 355.4}, "agreement": "The 4 values agree on its sign. They span 25 kJ/mol, or 7% of ωB97M-V's.", "its_parts_kJ_per_mol": {"ωB97M-V electronic energy": 371.3, "spin–orbit shift": 0.0, "PBE0-D3(BJ) zero-point energy": -18.7, "heating to 298 K": -0.2}, "PBE0-D3(BJ)_entropy_at_298_K_J_per_mol_K": 8, "ωB97M-V_Gibbs_energy_at_1_bar_kJ_per_mol": {"298 K": 350, "500 K": 347, "700 K": 344}, "D3(BJ)_dispersion's_part_of_PBE0's_value_kJ_per_mol": -2.6}, "saddle_in_PBE0-D3(BJ)": {"imaginary_wavenumber_cm⁻¹": 921, "breaking": [{"bond": "C–H", "length_Å": 1.387, "order": 0.41}, {"bond": "Ge–C", "length_Å": 2.428, "order": 0.26}], "forming": [{"bond": "Ge–H", "length_Å": 1.724, "order": 0.35}], "moving_hydrogen's_intrinsic_charge_e": -0.05, "centre's_intrinsic_charge_e": 1.01, "atoms_Å": "Ge 0.000 0.000 0.000; C -0.689 2.533 2.135; C 0.021 1.202 2.152; C 1.338 1.226 2.890; C -0.789 0.030 2.296; H -0.048 3.340 1.772; H -1.591 2.495 1.524; H -0.995 2.755 3.161; H 0.602 1.342 0.901; H 1.115 1.363 3.952; H 1.987 2.037 2.552; H 1.867 0.279 2.784; H -1.861 0.169 2.350; H -0.386 -0.784 2.886; C -3.722 0.172 -2.210; C -2.228 -0.035 -1.993; C -1.773 -1.340 -2.628; C -1.904 0.008 -0.504; H -4.053 1.126 -1.794; H -3.973 0.161 -3.273; H -4.296 -0.621 -1.723; H -1.704 0.786 -2.489; H -2.252 -2.193 -2.137; H -0.692 -1.476 -2.550; H -2.033 -1.376 -3.688; H -2.366 -0.835 0.014; H -2.323 0.908 -0.046; C 1.409 -4.066 0.125; C 0.375 -2.948 0.147; C -0.697 -3.241 1.184; C 1.069 -1.604 0.378; H 2.159 -3.903 -0.652; H 1.930 -4.124 1.085; H 0.938 -5.036 -0.057; H -0.104 -2.928 -0.839; H -1.200 -4.185 0.961; H -1.445 -2.450 1.235; H -0.252 -3.326 2.179; H 1.426 -1.545 1.409; H 1.943 -1.530 -0.275; C 2.149 2.864 -2.547; C 1.132 2.366 -1.528; C -0.205 3.061 -1.732; C 1.007 0.850 -1.557; H 1.831 2.614 -3.563; H 2.271 3.950 -2.493; H 3.127 2.406 -2.385; H 1.501 2.648 -0.531; H -0.944 2.749 -0.990; H -0.102 4.146 -1.660; H -0.611 2.833 -2.721; H 0.545 0.526 -2.497; H 2.006 0.403 -1.526"}}, "rates": {"method": "Transition-state theory for this one path, with no tunnelling or recrossing. It's capped where the step or its reverse would outrun the collisions of hard spheres 5 Å across. It's the forward rate alone, in the high-pressure limit, so a small molecule at a reactor's pressure can be far slower, and a surface far faster. The rates aren't checked against measurements, and an error of 10 kJ/mol changes one 8-fold at 300 °C. The methods share their entropies, whose error can be tenfold too, and isn't in the spread.", "200 °C": {"log10_of_the_rate_per_s": {"ωB97M-V": -25.4, "PBE0-D3(BJ)": -24.1, "r²SCAN-D4": -23.0, "ωB97M(2)": -25.7}, "spread_across_methods_in_powers_of_ten": 2.7, "in_ωB97M-V": {"set_by": "the saddle", "ΔH_kJ_per_mol": 353, "log10_of_the_prefactor_of_exp(−ΔH/RT)_per_s": 13.6}}, "300 °C": {"log10_of_the_rate_per_s": {"ωB97M-V": -18.4, "PBE0-D3(BJ)": -17.4, "r²SCAN-D4": -16.5, "ωB97M(2)": -18.7}, "spread_across_methods_in_powers_of_ten": 2.2, "in_ωB97M-V": {"set_by": "the saddle", "ΔH_kJ_per_mol": 353, "log10_of_the_prefactor_of_exp(−ΔH/RT)_per_s": 13.8}}, "400 °C": {"log10_of_the_rate_per_s": {"ωB97M-V": -13.6, "PBE0-D3(BJ)": -12.7, "r²SCAN-D4": -11.9, "ωB97M(2)": -13.8}, "spread_across_methods_in_powers_of_ten": 1.9, "in_ωB97M-V": {"set_by": "the saddle", "ΔH_kJ_per_mol": 354, "log10_of_the_prefactor_of_exp(−ΔH/RT)_per_s": 13.9}}}, "species": [{"species": "Ge(iBu)4", "name": "tetraisobutylgermane", "formula": "C16H36Ge", "spin": "singlet", "starts_relaxed": {"by the learned potential": 72, "by DFT, until clearly higher": 1}, "in_PBE0-D3(BJ)": {"bonds_to_the_centre": [{"ligand": "iBu", "count": 4, "distances_Å": {"Ge–C": 1.97}, "bond_order": 0.9, "relaxed_force_constant_N_per_m": 238, "ligand's_intrinsic_charge_e": -0.23}], "angles_degrees": {"C–Ge–C": [106, 111]}, "centre's_charge_e": {"intrinsic": 0.91, "Bader": 1.54}, "dipole_moment_D": 0.0, "highest_filled_level_eV": -7.38, "orbital_gap_eV": 7.12, "zero_point_energy_kJ_per_mol": 1283.0, "entropy_at_298_K_J_per_mol_K": 665, "strongest_harmonic_infrared_bands_[cm⁻¹,km/mol]": [[3031, 124], [3038, 199], [3079, 88], [3109, 210], [3116, 326]], "atoms_Å": "Ge 0.000 0.000 0.000; C 2.127 1.435 2.263; C 0.904 0.680 2.763; C 0.504 1.177 4.146; C -0.267 0.778 1.790; H 2.960 1.343 2.963; H 2.466 1.065 1.292; H 1.904 2.500 2.152; H 1.179 -0.376 2.859; H 0.218 2.232 4.107; H 1.327 1.081 4.859; H -0.348 0.616 4.536; H -0.550 1.828 1.660; H -1.143 0.282 2.220; C -3.415 -0.735 -2.573; C -1.956 -0.519 -2.195; C -1.081 -1.593 -2.825; C -1.791 -0.461 -0.680; H -4.051 0.052 -2.160; H -3.550 -0.745 -3.657; H -3.775 -1.692 -2.182; H -1.647 0.448 -2.608; H -1.352 -2.583 -2.445; H -0.022 -1.436 -2.612; H -1.202 -1.612 -3.911; H -2.075 -1.424 -0.241; H -2.485 0.275 -0.262; C 1.452 -4.077 0.311; C 0.474 -2.916 0.433; C -0.150 -2.893 1.820; C 1.155 -1.594 0.088; H 1.879 -4.131 -0.693; H 2.279 -3.958 1.017; H 0.967 -5.033 0.524; H -0.329 -3.083 -0.294; H -0.645 -3.840 2.045; H -0.893 -2.098 1.920; H 0.615 -2.729 2.584; H 1.952 -1.392 0.812; H 1.648 -1.678 -0.886; C 1.456 3.628 -1.882; C 0.576 2.754 -0.998; C -0.894 3.054 -1.251; C 0.902 1.277 -1.199; H 1.275 3.409 -2.939; H 1.254 4.690 -1.722; H 2.515 3.452 -1.683; H 0.796 3.011 0.044; H -1.548 2.476 -0.595; H -1.112 4.112 -1.090; H -1.164 2.814 -2.283; H 0.674 0.986 -2.230; H 1.978 1.117 -1.073"}}, {"species": "GeH(iBu)3", "name": "triisobutylgermane", "formula": "C12H28Ge", "spin": "singlet", "starts_relaxed": {"by the learned potential": 60, "by DFT, until clearly higher": 2}, "in_PBE0-D3(BJ)": {"bonds_to_the_centre": [{"ligand": "H", "count": 1, "distances_Å": {"Ge–H": 1.543}, "bond_order": 0.93, "relaxed_force_constant_N_per_m": 249, "ligand's_intrinsic_charge_e": -0.12}, {"ligand": "iBu", "count": 3, "distances_Å": {"Ge–C": 1.963}, "bond_order": 0.91, "relaxed_force_constant_N_per_m": 245, "ligand's_intrinsic_charge_e": -0.22}], "angles_degrees": {"C–Ge–C": [108, 112, 113], "C–Ge–H": [107, 108, 109]}, "centre's_charge_e": {"intrinsic": 0.77, "Bader": 1.5}, "dipole_moment_D": 0.52, "highest_filled_level_eV": -7.53, "orbital_gap_eV": 7.31, "zero_point_energy_kJ_per_mol": 982.3, "entropy_at_298_K_J_per_mol_K": 580, "strongest_harmonic_infrared_bands_[cm⁻¹,km/mol]": [[808, 68], [2073, 156], [3035, 202], [3109, 191], [3117, 211]], "atoms_Å": "Ge 0.000 0.000 0.000; H -1.256 -0.371 -0.815; C -2.204 0.255 2.556; C -1.530 -1.085 2.298; C -1.501 -1.920 3.571; C -0.123 -0.916 1.732; H -2.298 0.845 1.642; H -1.627 0.843 3.276; H -3.206 0.119 2.967; H -2.130 -1.623 1.554; H -1.048 -2.898 3.394; H -2.507 -2.081 3.966; H -0.915 -1.417 4.346; H 0.343 -1.897 1.598; H 0.504 -0.376 2.450; C 1.067 0.334 -3.179; C 2.110 0.184 -2.082; C 3.404 -0.386 -2.647; C 1.596 -0.672 -0.929; H 1.446 0.942 -4.003; H 0.152 0.803 -2.812; H 0.794 -0.645 -3.585; H 2.333 1.183 -1.689; H 4.171 -0.471 -1.873; H 3.236 -1.386 -3.058; H 3.801 0.242 -3.449; H 2.382 -0.795 -0.178; H 1.359 -1.678 -1.292; C 0.629 4.023 1.471; C 0.781 2.510 1.388; C 2.252 2.122 1.372; C 0.031 1.959 0.178; H 1.130 4.426 2.354; H 1.068 4.501 0.591; H -0.422 4.313 1.517; H 0.330 2.081 2.291; H 2.742 2.507 0.473; H 2.390 1.039 1.385; H 2.777 2.532 2.238; H 0.464 2.371 -0.740; H -1.008 2.297 0.202"}}, {"species": "Me2C=CH2", "name": "isobutene", "formula": "C4H8", "smiles": "C=C(C)C", "spin": "singlet"}], "run_times": ["search over shapes, conformers and spins, with the learned potential OrbMol-v2, 3 runs (12 to 53 atoms): 18 to 1,715 s each on 4 vCPUs (AMD EPYC, Intel Xeon).", "PBE0-D3(BJ) relaxations and vibrations, in the DFT code (53 atoms): 557 s on 32 vCPUs (AMD EPYC).", "single points in four functionals, with PBE0's charges and bond orders, in the DFT code, 2 runs (53 atoms): 289 to 385 s each on 32 vCPUs (AMD EPYC).", "PBE0-D3(BJ) relaxations and vibrations, in the DFT code (41 atoms): 721 s on 16 vCPUs (Intel Xeon).", "single points in four functionals, with PBE0's charges and bond orders, in the DFT code (41 atoms): 291 s on 16 vCPUs (AMD EPYC).", "PBE0-D3(BJ) relaxations and vibrations, in the DFT code (12 atoms): 16 s on 4 vCPUs (AMD EPYC).", "single points in four functionals, with PBE0's charges and bond orders, in the DFT code (12 atoms): 53 s on 4 vCPUs (AMD EPYC).", "search for the saddle point, with the learned potential OrbMol-v2 (53 atoms): 2,675 s on 4 vCPUs (Intel Xeon).", "PBE0-D3(BJ) saddle search and vibrations, in the DFT code (53 atoms): 1,840 s on 32 vCPUs (Intel Xeon)."]}